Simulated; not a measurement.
{"formula": "Sr2PtSn", "space_group": "P2_1/m", "property": "optical response and colour of a metal", "method": {"name": "r²SCAN", "program": "dft", "known_error": "In our tests on 21 metals, its reflectance near 633 nm missed the measured one by 4 percentage points in the median, but by 19 to 28 in copper, TiN and AuAl₂, and in an earlier test by 38 in VN."}, "notes": ["The spectrum is that of independent particles, without local fields or spin–orbit coupling. The free electrons' damping isn't calculated, but taken as 0.1 eV. The transitions between bands are smeared by 0.1 eV, and their lifetimes, which would smooth peaks and dips, are left out.", "A reflectance is a flat surface's at normal incidence, and the colour is that of its mirror reflection in daylight. They and ε are means over polarisations. The film is free-standing and has that mean ε, and the sunlight is AM1.5G. The sphere is far smaller than the wavelength, and a value for a range is a mean over photon energy. The dip is the lowest clear local minimum from 390 to 750 nm, and its place is only rough.", "The lowest plasmon is taken as the first energy at which ε₁ rises through zero with an ε₂ under 2, or under 5 if that zero is sharp. The strongest peak of energy loss can lie far higher. Over 8 eV ε₁ often grazes zero, so the plasmon can be many eV wide, and another zero could have counted. Its energy hasn't been tested against measurement."], "structure": {"cell": {"a": 5.884, "b": 4.883, "c": 8.98, "beta": 101.73}, "sites": [["Sr", "2e", 0.2093, 0.25, 0.4412], ["Sr", "2e", 0.7262, 0.25, 0.9149], ["Pt", "2e", 0.1725, 0.25, 0.7764], ["Sn", "2e", 0.6673, 0.25, 0.2692]], "relaxed_in": "r²SCAN", "starting_structure": "a calculated one from the Alexandria database"}, "values": {"unscreened_plasma_energy_of_free_electrons_eV": 1.95, "least_unscreened_plasma_energy_over_polarisations_eV": 0.88, "polarisation_of_plasmon_and_onset": "in the direction in which the crystal conducts best", "lowest_plasmon_eV": 10.4, "interband_onset_eV": null, "reflectance_percent": {"450 nm": 34, "550 nm": 39, "633 nm": 48, "650 nm": 49}, "permittivity_at_633_nm": {"ε1": 0.53, "ε2": 10}, "dip_in_reflectance": {"wavelength_nm": 480, "reflectance_percent": 32}, "interband_ε2": {"0.5 eV": 16, "0.75 eV": 15, "1 eV": 14, "1.25 eV": 29, "1.5 eV": 18, "2 eV": 10, "3 eV": 9.7, "5 eV": 6.2}, "colour_CIELAB": {"L*": 69, "a*": 7, "b*": 7, "C*": 10}, "sunlight_absorbed_by_an_opaque_piece_percent": 55, "daylight_through_a_10_nm_film_percent": 45, "width_of_hyperbolic_range_eV": 0.0, "absorption_of_a_small_sphere_in_water_um2_per_um3": {"400 to 700 nm": 21, "700 to 1350 nm": 5.6}, "mean_interband_ε2_from_800_to_2500_nm": 19}, "ground_state": {"method": "r²SCAN", "program": "dft", "energy_above_hull_meV_per_atom": 72, "magnetic_order": "none"}, "notes_on_the_results": {"notes": ["The free electrons' plasma energy is 1.95 eV (3.0 along b, 1.3 at 31° from a and 0.9 at 43° from c). The plasmon is given for light polarised in the direction in which the crystal conducts best. That polarisation's ε₁ first rises through zero at 0.68 eV, but with an ε₂ of 30 that is too damped to count as a plasmon. The lowest zero that is sharp, or has little loss, is the plasmon at 10.40 eV.", "Up to 8 eV, the mean ε₂ of the transitions between bands has local peaks of 29 at 1.3 eV, 9.6 at 3.0 eV and 6.9 at 4.8 eV. For light polarised in the direction in which the crystal conducts best, the ε₂ of the transitions between bands is already over 1 at 0.3 eV, the lowest energy that is looked at, so no onset is given. A clear window, in which it stays under 1 just above the plasmon, is looked for only where the plasmon lies under 5 eV.", "At 633 nm, by axis, ε is −6.7 + 12i along b, −1.9 + 7.1i at 38° from c and 10 + 12i at 27° from a. Depending on the polarisation, the reflectance runs from 40 to 59%, a contrast of 19 points.", "Between 0.5 and 5 eV, a small sphere of it in water absorbs with its most prominent peak at 3.96 eV, where its cross-section for each volume is 62 μm² per μm³ and ε is −1.7 + 5.2i for the polarisation that absorbs most. The sphere's plasmon needs ε₁ near −3.5 and a small ε₂.", "From 1.30 eV to 2.48 eV, ε₁ is negative for one polarisation and positive for another, and that is the widest of several such stretches. But to count as hyperbolic it has to be larger in size than ε₂ in both, and no such range is 0.05 eV wide. Within that stretch it comes nearest at 1.60 eV, where ε is −11 + 18i along b and 8.2 + 9.2i at 26° from a."]}, "run_times": {"this_property": ["r²SCAN single point with independent-particle optics (8 atoms, 240 k-points, 120-point k-mesh for the optics, 152 bands, k·p interpolation between the k-points): 2.0 min on 4 vCPUs (AMD EPYC)."]}}